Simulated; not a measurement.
{"formula": "LaPtSb", "space_group": "P3m1", "property": "Bader charges", "method": {"name": "r²SCAN+rVV10, with Bader's analysis of the density", "program": "our DFT code", "known_error": "In our tests on over 100 crystals, our DFT code's and VASP's mean charges of an element differed by 0.01 e in the median, and by about 0.3 e at most, in perchlorates, where our DFT code's match a calculation with all the electrons."}, "notes": ["A Bader charge is not an oxidation state: in a salt it's usually smaller, and in an alloy it also counts how the atoms share the space.", "Our own script averages the atoms' charges, and gives any maximum of the density on a bond between two like atoms of a non-metal or metalloid to those atoms.", "Electrons between the atoms, as in an electride, count as an atom's unless the density has a maximum there.", "The values leave out spin–orbit coupling."], "caution": "The crystal's structure or ground state is in some doubt; see the notes after the results.", "values": {"mean_charges_e": {"La": 1.65, "Pt": -1.27, "Sb": -0.38}, "mean_basin_volumes_Å3": {"La": 22.0, "Pt": 27.2, "Sb": 26.6}}, "structure": {"cell": {"a": 4.55, "c": 4.227}, "sites": [["La", "1a", 0, 0, 0], ["Pt", "1b", "1/3", "2/3", 0.4588], ["Sb", "1c", "2/3", "1/3", 0.5103]], "relaxed_in": "r²SCAN+rVV10", "starting_structure": "a calculated one from the Alexandria database"}, "ground_state": {"method": "r²SCAN+rVV10", "program": "our DFT code", "energy_above_hull_meV_per_atom": 14, "magnetic_order": "none"}, "notes_on_the_results": {"notes": ["The remaining notes are on the crystal's structure and ground state.", "The crystal lies 14 meV per atom above another structure of this formula, one built by analogy with a form of PrPtSb, in space group P6_3mc."]}, "run_times": {"this_property": ["Our DFT code, r²SCAN+rVV10 single point with Bader charges (3 atoms, 3,600 k-points): 40 s on 4 vCPUs (Intel Xeon)."]}}